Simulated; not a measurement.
{"formula": "InCrF6", "space_group": "R-3", "property": "band gap and magnetic moments under pressure", "method": {"name": "r²SCAN+U (U = 1 eV on Cr), from cells of slightly less and more volume with the shape and atoms relaxed, at 0 K", "program": "dft", "known_error": "In our tests of r²SCAN on nine mostly stiff crystals without moments, the gap's dE/d ln V was on average 1.0 eV from the measured one and its dE/dP 7 meV per GPa, though a soft crystal's error per GPa can be many times that, and those tests say nothing of a magnet's slopes."}, "notes": ["The remaining notes are on the crystal's structure and ground state.", "In our tests on five chlorides and bromides, the gap in r²SCAN with a U was up to 1.5 eV too narrow. We have tested no fluoride, whose gap may be several eV too narrow.", "r²SCAN+U can choose the wrong magnetic order, or give one to a crystal that really has none."], "caution": "The crystal's structure or ground state is in some doubt; see the notes after the results.", "structure": {"cell": {"a": 5.101, "c": 13.919}, "sites": [["In", "3a", 0, 0, 0], ["Cr", "3b", 0, 0, 0.5], ["F", "18f", 0.0171, 0.3747, 0.2466]], "relaxed_in": "r²SCAN+U (U = 1 eV on Cr)", "starting_structure": "a calculated one, made by putting other elements into a structure from the Materials Project or the Crystallography Open Database and relaxing it with the learned potential PET-OMat"}, "values": {"gap_slope_with_pressure_meV_per_GPa": 90.4, "gap_slope_with_log_volume_eV": -2.34, "least_direct_gap_slope_with_log_volume_eV": -2.34, "log_moment_slope_with_log_volume": 0.0, "hydrostatic_bulk_modulus_GPa": 25.9}, "ground_state": {"method": "r²SCAN+U", "program": "dft", "energy_above_hull_meV_per_atom": 0, "band_gap_eV": 3.53, "magnetic_order": "ferromagnetic", "kind_of_order_is_decided_in_this_method": false}, "notes_on_the_results": {"notes": ["With 2% less and more volume (steps of 0.02 in ln V), and the shape and atoms relaxed, in the same magnetic order, the pressure changes by +0.56 and −0.48 GPa, which is a bulk modulus of 25.9 GPa. Each 1% of volume changes a by 0.54% and c by −0.08%.", "The r²SCAN+U gap changes by +46 meV when squeezed and by −47 meV when stretched, so dE/d ln V is −2.34 eV and dE/dP is 90.4 meV per GPa.", "The gap stays direct, so the least direct gap has nearly the same slope.", "The integral of the spin density's size, which is 0.39 μB per atom, changes by 0.00% when squeezed and by 0.00% when stretched, so d ln m/d ln V is 0.00. The net moment doesn't change.", "The remaining notes are on the crystal's structure and ground state.", "The magnetic order is undecided, since the lowest states are too close to rank with confidence.", "The gap depends on the order: in r²SCAN+U and on the same k-points, another state, with opposed spins and no net moment, has a gap that is 0.21 eV wider."]}, "run_times": {"this_property": ["r²SCAN+U relaxation in a fixed cell, 5 runs (8 atoms, 432 k-points, spin-polarised): from 7 s (1 step) to 15 s (4 steps) on 16 vCPUs (AMD EPYC), summing to 65 s.", "r²SCAN+U single point with band energies, 3 runs (8 atoms, 432 k-points, spin-polarised): from 9 s (bands at 40 k-points) to 10 s (bands at 41 k-points) on 16 vCPUs (AMD EPYC), summing to 28 s.", "Together these used 25 vCPU-minutes."]}}